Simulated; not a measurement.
{"formula": "NaBr", "space_group": "Fm-3m", "property": "the optical frequencies, with the atoms that move in each", "method": {"name": "lattice dynamics at Γ, starting from the crystal as relaxed in PBE+D3", "program": "our DFT code", "run_in": "PBE+D3", "as_run": ["Our DFT code calculated the vibrations at Γ by perturbation theory in PBE+D3, for the relaxed crystal."], "in_general": "The harmonic frequencies at the zone centre of the primitive cell are calculated in the ground state's own method and magnetic order, for a metal or an insulator. They leave out the longitudinal shift, anharmonicity and the rest of the zone, so they can't show that a crystal is stable. Against 15 or more crystals' measurements, r²SCAN's and HSE06's highest frequency was typically 2 or 3% off, more if soft. Our DFT code gives the force constants, or VASP the forces on displaced atoms, from which our own scripts take them. The scripts impose the crystal's symmetry and the acoustic sum rule, and find the modes."}, "notes": ["Our DFT code calculated the vibrations at Γ by perturbation theory in PBE+D3, for the relaxed crystal."], "values": {"lowest_optical_vibration_at_Γ_in_cm⁻¹": 146, "highest_vibration_at_Γ_without_the_longitudinal_shift_in_cm⁻¹": 146}, "structure": {"cell": {"a": 5.897}, "sites": [["Na", "4a", 0, 0, 0], ["Br", "4b", 0.5, 0.5, 0.5]], "relaxed_in": "PBE+D3", "starting_structure": "a measured one from the Crystallography Open Database"}, "notes_on_the_results": {"notes": ["Optical vibrations at Γ in cm⁻¹: 146 (×3). Its kinetic energy is 78% Na and 22% Br. In a polar crystal these are the transverse frequencies.", "Each element's frequency in cm⁻¹, if one of its atoms moved in every primitive cell, all in step, with the other atoms held, as a root mean square over sites and directions: Na 128 and Br 69. The root mean square of all the frequencies at Γ, with the three acoustic ones as zero, is 103 cm⁻¹."]}, "run_times": {"this_calculation": ["Our DFT code, PBE+D3 DFPT Γ-point phonons with their ground state (2 atoms, 6×6×6 k-mesh): 2 s on 4 vCPUs (Intel Xeon)."]}}